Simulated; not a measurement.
{"formula": "Cs3Sb2I9", "space_group": "P6_3/mmc", "property": "Bader charges", "method": {"name": "r²SCAN+rVV10, with Bader's analysis of the density", "program": "our DFT code", "known_error": "In our tests on over 100 crystals, our DFT code's and VASP's mean charges of an element differed by 0.01 e in the median, and by about 0.3 e at most, in perchlorates, where our DFT code's match a calculation with all the electrons."}, "notes": ["A Bader charge is not an oxidation state: in a salt it's usually smaller, and in an alloy it also counts how the atoms share the space.", "Our own script averages the atoms' charges, and gives any maximum of the density on a bond between two like atoms of a non-metal or metalloid to those atoms.", "The values leave out spin–orbit coupling.", "The remaining notes are on the crystal's structure and ground state.", "The gap of a halide in r²SCAN+rVV10 is typically 25 to 35% too narrow, by our tests.", "With spin–orbit coupling a gap in r²SCAN+rVV10 is usually too narrow, so it needn't be nearer the real one than the gap without."], "caution": "The crystal's structure or ground state is in some doubt; see the notes after the results.", "values": {"mean_charges_e": {"Cs": 0.85, "Sb": 1.04, "I": -0.51}, "mean_basin_volumes_Å3": {"Cs": 42.2, "Sb": 22.8, "I": 50.4}}, "structure": {"cell": {"a": 8.324, "c": 20.872}, "sites": [["Cs", "2b", 0, 0, 0.25], ["Cs", "4f", "1/3", "2/3", 0.0791], ["Sb", "4f", "1/3", "2/3", 0.6559], ["I", "6h", 0.493, 0.986, 0.25], ["I", "12k", 0.1646, 0.3292, 0.5813]], "relaxed_in": "r²SCAN+rVV10", "starting_structure": "a calculated one from the Materials Project"}, "ground_state": {"method": "r²SCAN+rVV10", "program": "our DFT code", "energy_above_hull_meV_per_atom": 0, "magnetic_order": "none"}, "notes_on_the_results": {"notes": ["The remaining notes are on the crystal's structure and ground state.", "The ground state's band edges weren't searched for again with spin–orbit coupling, so its gap with that may be too wide."]}, "run_times": {"this_property": ["Our DFT code, r²SCAN+rVV10 single point with Bader charges (28 atoms, 50 k-points): 39 s on 16 vCPUs (Intel Xeon)."]}}